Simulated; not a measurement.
{"formula": "Y6PdSi2", "space_group": "P-62m", "property": "magnetic ground state among collinear orders", "method": {"name": "r²SCAN", "program": "dft", "known_error": "On metals with no moment on V to Ni or in an f shell in our tests, it told rightly whether a magnet has a net moment or is an antiferromagnet in 4 of 7, gave moments to 7 of 18 that have no magnetic order, and made weak magnets' moments several times too large. Its competing phases and elements may have used any of our builds. Put on one zero, their energies agreed within 0.13 meV per atom in nine of ten, but about one magnetic run in fifty ended in another state."}, "notes": ["The moments are spins alone, and a site's is that within a sphere whose radius is about 0.4 of its atom's shortest bond.", "A label such as Y1 counts that element's sites, in the structure's order.", "The polarisation is averaged over about 0.1 eV.", "r²SCAN can give a metal moments that are too large, or that the real one lacks, and can choose the wrong order."], "caution": "Some of these results are doubtful; see the notes after them.", "values": {"magnetic_order": "ferromagnetic", "kind_of_order_is_decided_in_this_method": true, "net_moment_μB_per_formula_unit": 2.98, "magnetisation_T": 0.15, "site_moments_μB": {"Y1": 0.28, "Y2": 0.16, "Pd": 0.07, "Si": -0.06}, "spin_polarisation_at_fermi_level_percent": 79, "list_of_orders": [{"order": "parallel spins", "energy_meV_per_magnetic_atom": 0}, {"order": "spins opposed in all of the Y1–Y2 pairs at 7.33 Å (0.2 μB on only 1/3 of the Y)", "energy_meV_per_magnetic_atom": 24}, {"order": "no moments", "energy_meV_per_magnetic_atom": 63}]}, "structure": {"cell": {"a": 7.965, "c": 4.188}, "sites": [["Y", "3f", 0.4083, 0, 0], ["Y", "3g", 0.7408, 0, 0.5], ["Pd", "1a", 0, 0, 0], ["Si", "2d", "1/3", "2/3", 0.5]], "relaxed_in": "r²SCAN", "starting_structure": "a calculated one from the Open Quantum Materials Database"}, "ground_state": {"method": "r²SCAN", "program": "dft", "energy_above_hull_meV_per_atom": 72}, "notes_on_the_results": {"notes": ["By their coarse meshes of k-points, the list's energies can be several meV off.", "This is the lowest state found from seven collinear starts. The list's distances and energies, per Y, are from rougher runs with fewer k-points, on the structure relaxed from parallel spins. With the two compared states relaxed and with the full k-points, the best other state lies 22 meV per Y higher."]}}